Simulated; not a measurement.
{"formula": "TbMn6Ge6", "space_group": "P6/mmm", "property": "electric field gradients and quadrupole couplings", "method": {"name": "r²SCAN", "program": "our DFT code", "known_error": "In our tests on 74 crystals, none a known magnet or with a U, 83 quadrupole couplings lay typically 10% from the measured ones, but small ones can be far off, and in four salts with nearly degenerate d orbitals Fe's Mössbauer splittings were mostly 1.6 to 3 times too large."}, "notes": ["The gradients are for atoms at rest. Vzz is the tensor's principal value of largest size. A coupling is the size of eQVzz/h, for the isotope's tabulated quadrupole moment Q (Stone, IAEA, INDC(NDS)-0833, 2021). A site's number counts its element's sites in the structure's order.", "The gradients are those of the magnetic state, whose order, uneven filling of the orbitals or slight distortion can give a site a gradient or an asymmetry that the structure's symmetry forbids. Where it makes a site's atoms differ, the largest is given. An NQR line leaves out the hyperfine field of that order, which would split it.", "In our tests on five metals of lanthanides with 4f in the core, each relaxed in both codes, our DFT code's and VASP's gradients at atoms other than the lanthanide and Pt differed by up to a quarter, and small ones and their asymmetries by more.", "Any hyperfine field from the 4f moments of Tb is left out.", "The remaining notes are on the crystal's structure and ground state.", "Tb is calculated as trivalent, with its 4f electrons held in the core, so their moment and levels are left out. Its PAW file is pslibrary's, regenerated with an added f projector that was set by agreement with VASP.", "r²SCAN can give a metal moments that are too large, or that the real one lacks, and can choose the wrong order."], "caution": "Some of these results are doubtful; see the notes after them.", "structure": {"cell": {"a": 5.185, "c": 8.147}, "sites": [["Tb", "1a", 0, 0, 0], ["Mn", "6i", 0.5, 0, 0.2517], ["Ge", "2c", "1/3", "2/3", 0], ["Ge", "2d", "1/3", "2/3", 0.5], ["Ge", "2e", 0, 0, 0.3448]], "relaxed_in": "r²SCAN", "starting_structure": "a calculated one from the Materials Project"}, "values": {"sites": {"Tb": {"Vzz_1e21_V_per_m2": null}, "Mn": {"Vzz_1e21_V_per_m2": -4.14, "asymmetry": 0.73, "Vzz_axis": "at right angles to c", "isotope": "55Mn", "quadrupole_coupling_size_MHz": 33.1, "highest_NQR_line_MHz": 9.15}, "Ge1": {"Vzz_1e21_V_per_m2": -9.03, "asymmetry": 0.0, "isotope": "73Ge", "quadrupole_coupling_size_MHz": 42.8, "highest_NQR_line_MHz": 7.13}, "Ge2": {"Vzz_1e21_V_per_m2": -17.2, "asymmetry": 0.0, "isotope": "73Ge", "quadrupole_coupling_size_MHz": 81.8, "highest_NQR_line_MHz": 13.6}, "Ge3": {"Vzz_1e21_V_per_m2": -5.23, "asymmetry": 0.0, "isotope": "73Ge", "quadrupole_coupling_size_MHz": 24.8, "highest_NQR_line_MHz": 4.13}}}, "ground_state": {"method": "r²SCAN", "program": "our DFT code", "energy_above_hull_meV_per_atom": 38, "magnetic_order_without_4f_moments": "antiferromagnetic"}, "notes_on_the_results": {"notes": ["In 10²¹ V/m², Vzz comes out as −1.97 (asymmetry 0.00) at Tb. That isn't given as a value, since the 4f electrons are frozen as a round shell, which leaves out their own gradient.", "By Löwdin's projections, Mn's d orbitals hold 5.88 electrons, and dxy + dx²−y² − (dxz + dyz)/2 − dz² is −0.07, with z along the axis of Vzz. These counts move charge from anions to cations, so they compare only between sites with like neighbours, and to about 0.03 electron. A positive imbalance makes Vzz more positive, but uneven p orbitals, which aren't counted, often outweigh it.", "At Ge1, Ge2 and Ge3, a coarser mesh of k-points may change the gradient by up to a quarter, or by 0.04 × 10²¹ V/m² where it is small."]}, "run_times": {"this_property": ["Our DFT code, r²SCAN single point with electric field gradients, 2 runs (26 atoms, spin-polarised): 23 s (192 k-points) and 38 s (400 k-points) on 16 vCPUs (AMD EPYC).", "Our DFT code, r²SCAN single point (26 atoms, 300 k-points, spin-polarised): 38 s on 16 vCPUs (AMD EPYC).", "Together these used 26 vCPU-minutes."]}}